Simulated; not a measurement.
{"title": "Selective deposition: a molecule's loss from a full layer of SiMe₃(NMe₂) [(dimethylamino)trimethylsilane] on bare CoSi₂(111), ending in a Si–Co–Si trilayer, by heat", "notation": "A star marks what is bound to the surface. Where an atom or a bond is called the face's, it may be the layer's.", "scope": "Only a few sorts of loss were searched, and “the by-product” is whatever leaves the layer. The molecule's going back as it came isn't among them. What a scission leaves on the metal wasn't followed further.", "series": [{"series": "Selective deposition: a molecule's loss from a layer of SiMe₃(NMe₂) [(dimethylamino)trimethylsilane] on each surface, by heat", "what_changes": "the surface"}, {"series": "Selective deposition: a molecule's loss from a layer of each inhibitor on bare CoSi₂(111), ending in a Si–Co–Si trilayer, by heat", "what_changes": "the inhibitor"}], "method": {"slab": "The slab was cut from the bulk crystal, with 3 Si–Co–Si trilayers. The lowest is held at the bulk's places. It carries a layer of SiC₅H₁₄N and H from SiMe₃(NMe₂), held by C–Si bonds (SiMe₃(NMe₂) → SiC₅H₁₄N* + H*), with 3 in the cell, or 2.7 per nm². Learned potentials proposed that packing, and it's full by our own criterion. For each sort of loss up to three molecules were tried, from the half that the potential finds better held (or the nearest pairs, for a disulfide), and the easiest is given. A weaker one may go sooner, and the last ones later. For this record DFT relaxed all but the 27 held atoms of the slab's 147 (Co₂₇Si₅₇C₁₅H₄₅N₃), in a periodic cell of 11.26 by 11.26 Å at 120° (1.10 nm²) that is 30 Å high.", "dft": "Plane-wave PAW DFT in our DFT code, with a cutoff of 510 eV (around which the plane waves fade out), a 3×3 mesh of k-points shifted from Γ by 0.5 and 0.5 of a step, Gaussian smearing of 0.2 eV and a dipole correction. Structures were converged on r²SCAN+rVV10's own forces, to 0.03 eV/Å unless a doubt says otherwise, by our optimiser, in which a learned potential only chooses the next point. Each energy is then a single point with a search for lower electronic states, magnetic ones included. The values in optB88-vdW, rev-vdW-DF2 and RPBE are such single points on r²SCAN+rVV10's structures, and not those methods' own minima or saddles. RPBE has no dispersion term, so can put a state that dispersion binds, as it does a large adsorbed molecule, far too high.", "search_for_reactions": "The sorts of reaction were chosen by rule, from the molecule's groups and the face's sites. Each was searched with the potential PET-MAD (PET-MAD-S 1.6, learned from r²SCAN without spin), with D3(BJ) added, from many conformers at a few sites of each kind, by climbing from half-made bonds and by driving them. DFT followed the likeliest paths of the likeliest sorts, going by their tops and by how firmly their products are held. A product is its own path's, and a lower one may lie at another site. A saddle has a negative curvature in DFT, and was followed down on both sides. No barrier was searched for between the layer and a path's own start. A lower path, or another reaction altogether, may exist.", "warnings": "The optimiser's points go through the program's interface for dynamics, which can warn of a trajectory's energy whenever the search jumps to an unrelated structure. A real change of electronic state at a given structure shows against its single point, and is then listed as a doubt.", "states": "All of these are r²SCAN+rVV10's, unless a key names another method. An atom's number is its place in the cell, and a bonded neighbour is any atom within about 1.3 times the sum of the covalent radii, which at a saddle can be a mere contact. Energies count from the surface before the step, with any arriving gas far away. An imaginary wavenumber is from DFT's curvature along a direction that the optimiser's model gave, so its size is a lower limit. The dipole is the whole cell's, and is positive where its positive end is on top. Lists of vibrations hold the other atoms still, and so can give a smaller imaginary one. Positions are those of the molecule and the atoms that hold it, with the vacuum along +z."}, "known_errors": ["This method's transition states missed our check against measurements: r²SCAN+rVV10 put 18 of 19, mostly of small molecules on silicon and metals, lower against the gas than experiments do, and was off by 0.38 eV on average (76% of their mean size, or 3.7 decades in a rate at 250 °C), and rev-vdW-DF2 by 0.30 eV (59%). A second check judged r²SCAN+rVV10's mean errors by pass marks that we fixed beforehand. Its measurements are mostly of small molecules, and its desorptions mostly of weakly bound ones, near 200 K. The 55 free-energy barriers to desorption from metals were 22% off, mostly too high, which passes, but is no better than guessing one value for all (rev-vdW-DF2 was 30% off, mostly too low, and misses). Without Au and Ag r²SCAN+rVV10's error is 32%, which would miss. The 31 on bare oxides and graphite were 18% off, which passes (rev-vdW-DF2 was 29% off, and misses). The 20 prefactors of desorption were 1.5 decades off, mostly too high, which only just passes, but is no better than guessing one value for all. The 16 free-energy barriers to a first reaction on metals were 26% off, mostly too low, which misses (rev-vdW-DF2 was 26% off, mostly too low, and misses). The 14 free-energy barriers to a layer's decomposition on metals were 51% off, mostly too high, which misses, and is no better than guessing one value for all (rev-vdW-DF2 was 50% off, and misses). The worst was four times too high, in a perfect layer that left its fragments no free site, and 3 more layers gave no value. The 10 chances that a precursor reacts at a collision were 4.2 decades off, too high in 8, which misses, and is no better than guessing one value for all (rev-vdW-DF2 was 4.0 decades off, too high in 8, and misses). About half of those references are our estimates from the dose that saturates a face, whereas the calculation is for its best site. The 12 chances that H₂ or CH₄ reacts at a collision with a metal were 1.6 decades off, too high in 12, which passes (rev-vdW-DF2 was 1.0 decades off, too high in 10, and passes). The 43 full layers' densities were 27% off, which misses. On metals the outcome was right for 42 of 43 molecules that react on heating, and 18 of 27 that leave whole, which misses. Another 5 of its slowest cases hadn't ended. No rate was checked for a precursor of Mo, Ru or Hf, on a native oxide, or for any precursor on a layer.", "Four cases with cobalt's spin, three of them on its oxide, were repeated in VASP as r²SCAN+rVV10 single points. Of their 14 energies, 12 agree within 0.03 eV (by 1% of their mean size, on average). The other two are 0.4 and 1.1 eV higher in VASP (32% and 24%), which kept another spin in the first, and probably another electronic state in the second. Two repeats on the metal didn't finish.", "Outside the rates, energies are electronic ones, extrapolated to no smearing, with no zero-point, thermal or entropy terms and no spin–orbit coupling. They hold for this slab and coverage, and the slab's size wasn't varied for this case.", "The layer is one small, perfect patch, and its neighbours' rearranging adds noise to every energy. A molecule beside a gap, a step or an earlier loss may go much sooner. One that has made further bonds to the face or to its neighbours, which this layer leaves out, may go much later.", "These are calculated steps on ideal slabs, and no forecast of whether or where a film grows, even where the methods agree. A rule that we built on such steps called 22 of 50 published cases of selective deposition rightly (44%), where always saying “no selectivity” gets 25."], "doubts": ["Only the scission of one of each molecule's Si–C bonds was searched. Its other bonds may part far sooner.", "Some of these results are doubtful; see the notes after them."], "reactions": [{"sort": "Si–C scission", "equation": "C₅H₁₄NSi* → CH₃* + C₄H₁₁NSi*", "reacting_bonds": {"where_the_path's_search_began": "with the C brought to a Co atom bonded to seven Si, for the first molecule that was tried", "bonds_to_break": ["Si82–C87"], "pairs_that_the_search_drew_together": ["C87–Co68", "Si82–Co68"]}, "outcome": "One saddle was found on the path.", "values": [{"quantity": "energy of the highest saddle, from the surface before it", "eV": {"r²SCAN+rVV10": 2.49, "optB88-vdW": 2.62, "rev-vdW-DF2": 2.47, "RPBE": 2.95}, "agreement": "The slab's 3 methods with dispersion agree on the sign, and span 0.15 eV, or 6% of r²SCAN+rVV10's value. RPBE, without dispersion, has the same sign as r²SCAN+rVV10."}, {"quantity": "reaction energy with all the products on the surface, from the surface before it", "eV": {"r²SCAN+rVV10": 0.21, "optB88-vdW": 0.48, "rev-vdW-DF2": 0.39, "RPBE": 0.98}, "agreement": "The slab's 3 methods with dispersion agree on the sign, and span 0.27 eV, or 129% of r²SCAN+rVV10's value. RPBE, without dispersion, has the same sign as r²SCAN+rVV10."}], "notes": ["Where two minima follow each other on the path, the saddle between them wasn't located. They can differ in conformation or in bonding."], "states": [{"state": "the path's start", "is": "a minimum", "energy_eV": 0.0, "lengths_Å": {"Si82–C87": 1.86, "C87–Co68": 4.55, "Si82–Co68": 4.85}}, {"state": "intermediate 1", "is": "a minimum", "energy_eV": 0.09, "lengths_Å": {"Si82–C87": 1.86, "C87–Co68": 4.02, "Si82–Co68": 4.98}}, {"state": "the saddle", "is": "a saddle", "energy_eV": 2.49, "lengths_Å": {"Si82–C87": 2.13, "C87–Co68": 2.2, "Si82–Co68": 2.82}, "imaginary_wavenumber_per_cm": 255, "bonded_neighbours_Å": {"Co68": "C87 2.20, Si76 2.22, Si73 2.22, Si77 2.34, Si55 2.51, Si56 2.55, Si59 2.59, Si82 2.82", "Si82": "N96 1.76, C83 1.87, C91 1.89, C87 2.13, Co68 2.82", "C87": "H89 1.09, H90 1.09, H88 1.10, Si82 2.13, Co68 2.20"}, "bader_charges_e": {"Co68": -0.48, "Si82": 2.71, "C87": -0.63}, "work_function_eV": 3.66, "dipole_e_Å": 0.93, "other_bonds_since_the_reactants": "Si49–Co68 parted"}, {"state": "the path's end", "is": "a minimum", "energy_eV": 0.21, "lengths_Å": {"Si82–C87": 3.52, "C87–Co68": 3.3, "Si82–Co68": 3.63}, "bonded_neighbours_Å": {"Co68": "Si73 2.22, Si49 2.24, Si59 2.28, Si56 2.28, Si55 2.28, Si76 2.30, Si77 2.32", "Si82": "N96 1.74, C83 1.87, C91 1.88, Si76 2.50", "C87": "H89 1.09, H90 1.09, H88 1.09, Si77 1.89"}, "bader_charges_e": {"Co68": -1.12, "Si82": 2.34, "C87": -0.71}, "work_function_eV": 3.69, "dipole_e_Å": 0.9, "other_bonds_since_the_reactants": "Si76–Si82 and Si77–C87 formed"}], "vibrations_at_its_top": {"method": "r²SCAN+rVV10, harmonic, with imaginary wavenumbers written as negative", "moving_atoms": "CH3CoSi", "zero_point_energy_less_the_reactants_eV": -0.05, "wavenumbers_per_cm": [3102, 3007, 2973, 1434, 1416, 1237, 770, 676, 540, 492, 426, 398, 339, 253, 221, 197, 172, -171]}, "positions_Å": {"the saddle": "Co68 1.85 9.66 13.62; Si82 2.33 8.68 16.22; C83 3.73 9.71 16.93; C87 0.93 10.14 15.56; H88 1.40 10.69 16.39; H89 0.07 9.60 15.95; H90 0.50 10.96 14.98; C91 1.11 8.29 17.61; N96 2.95 7.04 16.02", "the path's end": "Si49 1.88 9.74 10.56; Si55 1.88 7.52 12.13; Si56 -0.02 10.86 12.19; Si59 3.72 10.83 12.14; Co68 1.85 9.70 12.80; Si73 -0.03 8.65 13.37; Si76 3.69 8.69 13.73; Si77 1.88 11.92 13.49; Si82 2.79 8.37 16.04; C83 3.88 9.27 17.26; C87 2.26 11.78 15.33; H88 3.27 11.37 15.42; H89 1.55 11.11 15.82; H90 2.22 12.74 15.84; C91 1.00 8.64 16.51; N96 3.02 6.66 16.30"}}], "rates": {"about": "Rates are by transition-state theory, from each named method's energies on r²SCAN+rVV10's structures, with a value for each temperature. The spread is the range of the methods' logarithms. rev-vdW-DF2 and optB88-vdW are close kin, so their agreement shows little. Gases are ideal, with their translation, rigid rotation, symmetry number and spin. Calculated vibrations are r²SCAN+rVV10's harmonic ones, of the whole molecule and of the surface's light atoms that it engages. A small imaginary one counts as real, and any under 50 cm⁻¹ is raised to that. Estimated vibrations come from a rule of ours, which turns a gas's rigid motions into soft vibrations and is fitted to calculated ones, so their prefactors are only typical ones. On 919 calculated states, most of them outside that fit, it misses the free energy's thermal part by 12% on average (about 13-fold in a rate at 280 °C), and by far more with bulky ligands, so it's shifted to match a like calculated state where there is one. “At once” marks a constant over kT/h, about 10¹³ s⁻¹, where this theory fails and no spread is given. A reaction's rate is how fast an unreacted site is converted for good, if that were its only reaction. A product can fall back until its by-product leaves, or until a further step uses it up, which is assumed to take a second. Only the time that a site spends unreacted is counted, so a rate can exceed that step's. Tunnelling, other conformers and a weakly bound molecule's free gliding are left out, so the spread isn't the whole error. These are single steps on an ideal face, and not rates of growth.", "celsius": [150, 250, 350, 450], "reactions": [{"equation": "C₅H₁₄NSi* → CH₃* + C₄H₁₁NSi*", "vibrations": "calculated and estimated", "over_its_transition_state": {"log10_prefactor_per_second_at_250_C": 12.9, "arrhenius_activation_energy_eV_at_250_C": {"r²SCAN+rVV10": 2.47, "rev-vdW-DF2": 2.45, "optB88-vdW": 2.6}, "log10_rate_constant_per_second": {"r²SCAN+rVV10": [-16.5, -10.9, -7.1, -4.3], "rev-vdW-DF2": [-16.2, -10.7, -6.9, -4.1], "optB88-vdW": [-18.0, -12.1, -8.1, -5.2], "spread": [1.8, 1.4, 1.2, 1.1]}}, "log10_reverse_rate_constant_per_second": {"r²SCAN+rVV10": [-14.3, -9.0, -5.4, -2.7], "rev-vdW-DF2": [-11.8, -7.0, -3.7, -1.3], "optB88-vdW": [-12.6, -7.6, -4.2, -1.8], "spread": [2.5, 2.0, 1.7, 1.4]}, "log10_rate_per_site_per_second": {"r²SCAN+rVV10": [-16.5, -10.9, -7.1, -4.3], "rev-vdW-DF2": [-16.2, -10.7, -6.9, -4.2], "optB88-vdW": [-18.0, -12.1, -8.1, -5.2], "spread": [1.8, 1.4, 1.2, 1.0]}}]}, "notes_on_the_results": {"doubts": ["In C₅H₁₄NSi* → CH₃* + C₄H₁₁NSi* nothing was followed to the gas. Its products lie where the path ended, which may be far above their lowest places. So the molecule may decompose nearly as fast as it crosses that top."]}, "run_times": ["r²SCAN+rVV10 relaxation in our DFT code, with the learned potential PET-MAD choosing the steps (147 atoms): 248 s on 16 vCPUs (AMD EPYC).", "r²SCAN+rVV10 single point in our DFT code, with a search for lower electronic states, 5 runs (147 atoms): 501 to 1,982 s each on 16 vCPUs (AMD EPYC, Intel Xeon).", "search for the step's paths with the learned potential PET-MAD and D3(BJ) (147 atoms): 3,984 s on 32 vCPUs (Intel Xeon).", "r²SCAN+rVV10 search for saddles and their ends in our DFT code, with the learned potential PET-MAD choosing the steps (147 atoms): 14,251 s on 16 vCPUs (Intel Xeon).", "rev-vdW-DF2 single point in our DFT code, with a search for lower electronic states (147 atoms): 533 s on 16 vCPUs (Intel Xeon).", "optB88-vdW single point in our DFT code, with a search for lower electronic states (147 atoms): 584 s on 16 vCPUs (Intel Xeon).", "RPBE single point in our DFT code, with a search for lower electronic states (147 atoms): 733 s on 16 vCPUs (Intel Xeon).", "rev-vdW-DF2 single points on 2 structures in our DFT code, with a search for lower electronic states (147 atoms): 1,996 s on 16 vCPUs (Intel Xeon).", "optB88-vdW single points on 2 structures in our DFT code, with a search for lower electronic states (147 atoms): 1,829 s on 16 vCPUs (Intel Xeon).", "RPBE single points on 2 structures in our DFT code, with a search for lower electronic states (147 atoms): 966 s on 16 vCPUs (Intel Xeon).", "r²SCAN+rVV10 force constants by finite differences in our DFT code, 2 runs (147 atoms): 4,193 to 4,950 s each on 16 vCPUs (Intel Xeon)."]}